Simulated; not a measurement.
{"formula": "Sb2Se3", "space_group": "Pnma", "property": "the electronic and static permittivities, Born charges and optical vibrations at Γ", "method": {"name": "the dielectric response, starting from the crystal as relaxed in BLYP", "program": "our DFT code", "run_in": "BLYP", "as_run": ["Our DFT code calculated the response to a field and the vibrations at Γ by perturbation theory in BLYP, for the relaxed crystal."], "by_quantity": ["birefringence: BLYP, of the electrons alone, at long wavelengths; in size", "refractive index: BLYP, of the electrons alone, at long wavelengths"], "in_general": "Perturbation theory gives the electronic permittivity and, except in most magnets, the Born charges. Where it can't take the ground state's functional, another stands in. Harmonic vibrations give the ions' part. Against measurements, r²SCAN's electronic permittivity was typically 5% off (HSE06's 2%), at worst 31% high or 66% low, and the top frequency 3%. Across 120 crystals, r²SCAN's static permittivity was typically 4% off below 20, and 21% above. Our DFT code gives the electrons' response and force constants. A repeat uses VASP. Our own scripts take slopes where runs give only forces or Berry phases, impose symmetry and sum rules, find the modes, and apply Gonze and Lee's formulas.", "caveats": ["In our tests r²SCAN's ε∞ was 7% above measurement in GaAs, but 29% in Cu₂O, whose band edge has d states."]}, "notes": ["Our DFT code calculated the response to a field and the vibrations at Γ by perturbation theory in BLYP, for the relaxed crystal."], "caution": "Some of these results are doubtful; see the notes after them.", "values": {"electronic_permittivity": 7.57, "static_permittivity": null, "refractive_index": 2.752, "birefringence": 1.748, "lowest_optical_vibration_at_Γ_in_cm⁻¹": -1, "highest_vibration_at_Γ_without_the_longitudinal_shift_in_cm⁻¹": 220, "highest_vibration_at_Γ_with_the_longitudinal_shift_in_cm⁻¹": 220}, "structure": {"cell": {"a": 19.69, "b": 4.136, "c": 11.587}, "sites": [["Sb", "4c", 0.0376, 0.25, 0.1556], ["Sb", "4c", 0.4107, 0.25, 0.9606], ["Se", "4c", 0.0301, 0.25, 0.6379], ["Se", "4c", 0.1422, 0.25, 0.3153], ["Se", "4c", 0.4066, 0.25, 0.5334]], "relaxed_in": "BLYP", "starting_structure": "a measured one from the Crystallography Open Database"}, "notes_on_the_results": {"notes": ["Electronic permittivity ε∞, with the ions held: 2.65 along a, 11.39 along b and 8.67 along c, with a mean of 7.57. Well below the gap and above the vibrations, the mean gives a refractive index of 2.752, and the birefringence is 1.748. In BLYP, whose gaps are usually too narrow, the least direct gap is only 1.01 eV, so the index and the figures that follow from it may be too large. In our tests r²SCAN's ε∞ was 7% above measurement in GaAs, but 29% in Cu₂O, whose band edge has d states.", "Born charges in e, as means over directions: Sb1 +3.71 (principal values +0.25, +5.18 and +5.71), Sb2 +3.32 (principal values +0.26, +3.36 and +6.33), Se1 −2.12 (principal values −3.40, −2.79 and −0.17), Se2 −2.54 (principal values −3.81, −3.50 and −0.32), Se3 −2.37 (principal values −4.30, −2.58 and −0.22).", "The static permittivity is too unsure to count as a result. A polar vibration, at 2 cm⁻¹, is too near zero to tell whether the crystal would distort, since for such a vibration a real frequency under 20 cm⁻¹ can't be told from an imaginary one. As calculated, the static permittivity would be 3.09 along a, 62.8 along b and 56.4 along c, with a mean of 40.8.", "Optical vibrations at Γ, without the longitudinal shift, run from 1i to 220 cm⁻¹, and number 57. The lowest one's kinetic energy is 51% Sb and 49% Se, and the highest one's 57% Se and 43% Sb. With the field that a long polar wave brings, the highest frequency in any direction is 220 cm⁻¹.", "By site, the lowest vibration's kinetic energy is 25% Sb2, 25% Sb1, 16% Se1, 16% Se3 and 16% Se2."], "on_the_method": {"caveats": ["In BLYP, whose gaps are usually too narrow, the least direct gap is only 1.01 eV, so the index and the figures that follow from it may be too large.", "The static permittivity is too unsure to count as a result. A polar vibration, at 2 cm⁻¹, is too near zero to tell whether the crystal would distort, since for such a vibration a real frequency under 20 cm⁻¹ can't be told from an imaginary one.", "Its layers, chains or molecules are all but unbound in this functional, so its volume probably depends on where the relaxation stopped."]}}, "run_times": {"this_calculation": ["Our DFT code, BLYP DFPT Γ-point phonons, permittivity and Born charges with their ground state (20 atoms, 24 k-points, 240-point k-mesh for the field's response in a reduced basis): 24 min on 32 vCPUs (Intel Xeon).", "Our DFT code, BLYP DFPT Γ-point phonons with their ground state (20 atoms, 108 k-points): 69 min on 16 vCPUs (Intel Xeon).", "Together these used 31 vCPU-hours."]}}